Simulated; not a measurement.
{"formula": "La2Rh4Ge3Bi", "space_group": "P-4m2", "property": "optical response and colour of a metal", "method": {"name": "r²SCAN", "program": "dft", "known_error": "In our tests on 21 metals, its reflectance near 633 nm missed the measured one by 4 percentage points in the median, but by 19 to 28 in copper, TiN and AuAl₂, and in an earlier test by 38 in VN."}, "notes": ["The spectrum is that of independent particles, without local fields or spin–orbit coupling. The free electrons' damping isn't calculated, but taken as 0.1 eV. The transitions between bands are smeared by 0.1 eV, and their lifetimes, which would smooth peaks and dips, are left out.", "A reflectance is a flat surface's at normal incidence, and the colour is that of its mirror reflection in daylight. They and ε are means over polarisations. The film is free-standing and has that mean ε, and the sunlight is AM1.5G. The sphere is far smaller than the wavelength, and a value for a range is a mean over photon energy.", "r²SCAN misplaces the f levels of La, so the transitions from or to them are unreliable.", "The lowest plasmon is taken as the first energy at which ε₁ rises through zero with an ε₂ under 2, or under 5 if that zero is sharp. The strongest peak of energy loss can lie far higher. Over 8 eV ε₁ often grazes zero, so the plasmon can be many eV wide, and another zero could have counted. Its energy hasn't been tested against measurement."], "values": {"unscreened_plasma_energy_of_free_electrons_eV": 3.91, "least_unscreened_plasma_energy_over_polarisations_eV": 2.36, "polarisation_of_plasmon_and_onset": "across c", "lowest_plasmon_eV": 14.51, "interband_onset_eV": null, "reflectance_percent": {"450 nm": 44, "550 nm": 45, "633 nm": 51, "650 nm": 53}, "permittivity_at_633_nm": {"ε1": -2.4, "ε2": 14}, "interband_ε2": {"0.5 eV": 48, "0.75 eV": 35, "1 eV": 36, "1.25 eV": 36, "1.5 eV": 22, "2 eV": 13, "3 eV": 11, "5 eV": 9.6}, "plasmonic_quality_−ε1/ε2_at_633_nm": 0.17, "colour_CIELAB": {"L*": 74, "a*": 3, "b*": 3, "C*": 4}, "sunlight_absorbed_by_an_opaque_piece_percent": 44, "daylight_through_a_10_nm_film_percent": 34, "width_of_hyperbolic_range_eV": 0.0, "absorption_of_a_small_sphere_in_water_um2_per_um3": {"400 to 700 nm": 19, "700 to 1350 nm": 5.6}, "mean_interband_ε2_from_800_to_2500_nm": 35}, "structure": {"cell": {"a": 4.336, "c": 10.515}, "sites": [["La", "2g", 0, 0.5, 0.2434], ["Rh", "1a", 0, 0, 0], ["Rh", "1b", 0.5, 0.5, 0], ["Rh", "2g", 0, 0.5, 0.6487], ["Ge", "1c", 0.5, 0.5, 0.5], ["Ge", "2g", 0, 0.5, 0.8802], ["Bi", "1d", 0, 0, 0.5]], "relaxed_in": "r²SCAN", "starting_structure": "a calculated one from the Alexandria database"}, "ground_state": {"method": "r²SCAN", "program": "dft", "energy_above_hull_meV_per_atom": 113, "magnetic_order": "none"}, "notes_on_the_results": {"notes": ["The free electrons' plasma energy is 3.91 eV (4.5 across c and 2.4 along c). The plasmon is given for light polarised across c, where the crystal conducts best. That polarisation's ε₁ first rises through zero at 2.30 eV, but with an ε₂ of 12 that is too damped to count as a plasmon. The lowest zero that is sharp, or has little loss, is the plasmon at 14.51 eV.", "For light polarised across c, the ε₂ of the transitions between bands is already over 1 at 0.3 eV, the lowest energy that is looked at, so no onset is given. A clear window, in which it stays under 1 just above the plasmon, is looked for only where the plasmon lies under 5 eV.", "At 633 nm, depending on the polarisation, it reflects 54% across c and 46% along c, a contrast of 7 points by the unrounded values.", "The absorption of a small sphere of it in water has no strong, clear peak between 0.5 and 5 eV, but rises to 52 μm² per μm³ by 5 eV. The sphere's plasmon needs ε₁ near −3.5 and a small ε₂.", "From 0.38 eV to 1.19 eV, ε₁ is negative for one polarisation and positive for another, and that is the widest of several such stretches. But to count as hyperbolic it has to be larger in size than ε₂ in both, and no such range is 0.05 eV wide. Within that stretch it comes nearest at 0.76 eV, where ε is −14 + 34i across c and 16 + 48i along c."]}, "run_times": {"this_property": ["r²SCAN single point with independent-particle optics (10 atoms, 294 k-points, 147-point k-mesh for the optics, 178 bands, k·p interpolation between the k-points): 2.7 min on 4 vCPUs (Intel Xeon)."]}}